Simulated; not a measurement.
{"material": "amorphous SiO₂/largely crystalline HfO₂ with an oxide layer of 75% La and 25% P", "family": "dipole layers between amorphous silica and largely crystalline hafnia", "design": {"dopant": "La", "codopant": "P", "share": 25}, "added_cations_1e14_per_cm2": {"La": 5.44, "P": 1.81}, "method": "Learned potentials made this structure. NEP89 quenched the two films, and PET-MAD relaxed them, and then, with every mass set to 25 u, melted the middle of the stack at 5000 K, held it at 3200 K for 4.5 ps, cooled it to 1400 K in 9 ps and then to 100 K, and relaxed it. r²SCAN at 500 eV (PAW, Γ point, dipole correction) then relaxed it for up to 12 steps, towards 0.12 eV/Å. Atoms tagged 0 stayed where the potentials put them, and those tagged 2 moved as one body. The undoped stacks' and crystalline oxides' values were calculated beforehand in the DFT code, with the same PAW files. A threshold shift is the vacuum step of a blank, which is the same stack with a layer of HfO₂, less this stack's. In trials with P alone, no chain of bonds joined the silica to the hafnia in 3 of 16 cells. The shift of such a cell is that of two separate faces with the oxide between them, and not of a bonded gate stack.", "check_against_measurements": "This method missed its check: for six elements, differences between mean shifts were 0.32 V off, where 0.25 was allowed and predicting no change gives 0.44. That supports a large change's direction, and not its size. The other quantities are unchecked. No measured shift was compared for P.", "limits": "There is no silicon channel, gate metal or fixed charge, and the layer was put at the interface by hand. The potentials have no explicit long-range electrostatics. PET-MAD's energies favour large dipoles more than r²SCAN's do, so it probably exaggerates differences between layers. The slab's free faces can set its gap. The melt's height is fixed by an assumed volume for each oxide, which the added thickness mostly repeats.", "note": "This is one small glass. Its step scatters from glass to glass by 0.6 to 1.2 V, depending on the layer, so only the mean of many is a prediction. A state's shares are as the DFT code divides it among the atoms, and another division would give other shares.", "zero_of_the_shifts": "The blank only adds HfO₂ to HfO₂, which should shift nothing, yet its vacuum step lies 0.26 ± 0.05 V from that of the stack with no layer, for an unknown cause. So the zero of these shifts is unsure by about that much, and those from the blank were mostly more negative than the measured ones.", "threshold_shift_of_all_cells_V": {"mean": -0.515, "standard_error": 0.074, "cells": 128, "mean_from_the_stack_with_no_layer": -0.25}, "r2SCAN": {"vacuum_step_hafnia_less_silica_eV": -0.728, "slab_gap_eV": 3.679, "highest_filled_state_shares": {"Si": 0.0, "O": 0.96, "Hf": 0.04, "La": 0.0, "P": 0.0}, "lowest_empty_state_shares": {"Si": 0.0, "O": 0.05, "Hf": 0.01, "La": 0.94, "P": 0.0}, "threshold_shift_V": -1.056, "largest_force_left_eV_per_angstrom": 0.138, "dopants": {"La": {"effective_coordination_number": 5.53, "oxygen_bond_angstrom": 2.458, "share_of_its_oxygens_on_Si": 0.43, "share_of_its_oxygens_on_Hf": 0.5}, "P": {"effective_coordination_number": 3.95, "oxygen_bond_angstrom": 1.539, "share_of_its_oxygens_on_Si": 0.12, "share_of_its_oxygens_on_Hf": 0.5}}, "Si_O_Si_bridges": 42, "oxygens_on_one_Si": 12, "O_O_bonds": 0}, "structure_from_the_learned_potentials": {"cell_angstrom": [10.5, 10.5, 30.0], "elements": "Si Si Si O O Si O Si O O O O O Si O Si O Si O O O Si O O Si O O O O O Si Si Si O Si Si O Si O O O O Si O Si O O O O O Si Si O O O Si Si O O O Si O O Si O O O O O O O O O O Hf O Hf Hf Hf O O Hf O O O O O O Hf Hf O Hf Hf O O Hf Hf O O Hf Hf Hf O O O Hf O Hf O Hf Hf O O O O O Hf O O Hf O O O O O O O O O O Hf O O O O O Hf O O Hf O O O Hf La La O P La O O La O O La O O O P O La O O O O O", "tags": "0111111110000101010111011111001000110011111001111100000000010000100101112111222211211221122121221212212121112212111211221111212112112221212222211111111111111111111111", "positions_angstrom": [[6.223, 4.49, 6.662], [5.298, 4.26, 9.376], [8.678, 2.566, 11.059], [5.384, 3.069, 10.476], [10.189, 5.825, 12.822], [3.628, 4.705, 12.722], [9.669, 3.466, 10.188], [2.296, 6.501, 14.771], [3.483, 5.913, 13.818], [4.187, 0.811, 6.012], [7.568, 8.087, 6.114], [6.368, 3.982, 8.19], [7.666, 4.291, 5.914], [5.829, 8.977, 11.978], [9.73, 7.758, 7.595], [6.064, 3.03, 11.98], [4.166, 2.169, 8.206], [7.074, 8.157, 14.925], [9.373, 4.705, 7.849], [9.537, 2.0, 12.299], [6.446, 1.68, 12.687], [3.401, 10.422, 11.651], [4.89, 8.663, 6.467], [0.81, 7.544, 11.195], [0.208, 7.392, 12.695], [5.891, 5.591, 10.057], [7.85, 7.082, 10.726], [4.165, 0.818, 10.523], [3.679, 10.112, 8.305], [10.27, 10.38, 7.322], [7.391, 0.005, 9.582], [9.988, 9.17, 8.336], [6.169, 7.696, 6.923], [6.127, 0.39, 8.487], [6.443, 7.094, 9.979], [2.629, 5.421, 9.741], [9.416, 6.224, 5.565], [9.2, 7.764, 6.06], [8.072, 1.402, 10.093], [6.546, 8.317, 13.328], [7.717, 9.581, 15.231], [2.735, 9.199, 10.872], [1.775, 8.205, 10.084], [8.571, 9.499, 9.013], [10.389, 3.931, 8.862], [5.349, 7.822, 10.985], [6.896, 9.864, 11.058], [7.595, 3.691, 11.628], [1.155, 4.817, 9.426], [9.455, 8.378, 12.856], [9.216, 4.729, 6.219], [3.746, 9.859, 6.685], [6.428, 7.874, 8.546], [5.076, 3.48, 6.057], [2.205, 9.547, 6.145], [0.645, 10.102, 5.989], [0.906, 2.618, 6.32], [0.977, 9.071, 8.956], [0.717, 1.18, 5.517], [3.793, 4.668, 8.882], [3.995, 2.358, 6.586], [5.842, 6.102, 6.624], [2.51, 2.918, 6.194], [4.596, 0.791, 8.968], [5.237, 4.254, 12.748], [0.59, 2.769, 7.94], [10.373, 3.712, 5.643], [2.585, 7.001, 9.359], [10.183, 8.895, 5.294], [4.61, 9.816, 12.57], [7.773, 10.144, 17.861], [3.122, 5.296, 11.284], [9.68, 4.67, 22.884], [1.366, 7.537, 13.875], [5.76, 2.398, 20.707], [4.118, 2.403, 16.629], [0.931, 0.535, 23.177], [6.18, 8.444, 24.274], [2.676, 3.197, 24.276], [6.18, 9.917, 22.885], [10.451, 10.325, 14.741], [0.779, 10.124, 19.237], [6.179, 1.945, 22.691], [1.106, 0.623, 20.95], [10.13, 8.512, 16.967], [4.428, 1.9, 24.649], [0.929, 1.905, 24.649], [4.018, 3.465, 20.833], [6.255, 6.729, 20.456], [9.679, 3.199, 24.276], [2.681, 9.92, 22.89], [9.903, 6.827, 20.513], [6.176, 3.196, 24.276], [2.352, 9.427, 18.255], [0.929, 7.153, 24.65], [9.682, 8.448, 24.278], [9.295, 10.233, 16.593], [2.68, 1.948, 22.691], [1.366, 2.232, 15.242], [4.429, 0.533, 23.176], [4.427, 5.782, 23.169], [1.798, 0.459, 14.576], [6.182, 7.194, 22.687], [4.475, 6.056, 21.014], [7.925, 1.901, 24.647], [3.825, 0.546, 17.532], [7.618, 6.507, 17.699], [2.601, 2.005, 20.604], [7.93, 7.15, 24.643], [0.928, 5.787, 23.173], [6.548, 10.255, 19.265], [0.925, 4.347, 24.703], [6.537, 3.922, 19.529], [1.506, 3.556, 19.839], [2.953, 7.297, 16.006], [4.428, 4.342, 24.697], [2.808, 5.159, 20.164], [10.227, 8.624, 19.914], [9.685, 1.95, 22.692], [2.68, 8.446, 24.276], [9.812, 5.595, 18.928], [2.459, 6.659, 18.888], [1.028, 5.896, 21.086], [2.445, 1.411, 18.657], [7.928, 4.343, 24.698], [8.028, 5.925, 20.983], [9.682, 9.92, 22.889], [6.733, 8.552, 20.258], [10.279, 0.765, 18.025], [6.178, 4.667, 22.884], [3.468, 7.872, 17.795], [7.414, 1.157, 20.519], [4.431, 7.148, 24.643], [2.678, 7.197, 22.689], [9.69, 7.199, 22.69], [4.904, 9.488, 18.185], [7.928, 5.782, 23.172], [5.434, 1.603, 18.703], [2.676, 4.67, 22.887], [7.929, 0.532, 23.176], [4.431, 9.59, 24.701], [7.928, 9.592, 24.702], [0.932, 9.596, 24.706], [5.398, 3.503, 17.695], [9.776, 6.39, 16.579], [7.885, 6.003, 12.661], [5.75, 5.231, 16.521], [8.712, 3.096, 16.156], [1.9, 3.398, 17.229], [3.164, 10.336, 15.813], [8.808, 1.682, 15.593], [8.547, 0.082, 13.234], [1.331, 5.317, 15.395], [8.81, 4.134, 15.032], [8.899, 3.585, 19.371], [8.04, 6.888, 14.893], [5.315, 6.856, 18.382], [3.744, 4.377, 18.39], [6.224, 6.532, 17.139], [2.638, 3.52, 13.078], [0.483, 3.648, 13.55], [7.49, 3.194, 17.109], [5.951, 7.708, 16.098], [9.876, 3.477, 17.157], [2.348, 0.599, 12.654], [4.399, 0.856, 21.005]]}, "structure_after_r2SCAN": {"cell_angstrom": [10.5, 10.5, 30.0], "elements": "Si Si Si O O Si O Si O O O O O Si O Si O Si O O O Si O O Si O O O O O Si Si Si O Si Si O Si O O O O Si O Si O O O O O Si Si O O O Si Si O O O Si O O Si O O O O O O O O O O Hf O Hf Hf Hf O O Hf O O O O O O Hf Hf O Hf Hf O O Hf Hf O O Hf Hf Hf O O O Hf O Hf O Hf Hf O O O O O Hf O O Hf O O O O O O O O O O Hf O O O O O Hf O O Hf O O O Hf La La O P La O O La O O La O O O P O La O O O O O", "tags": "0111111110000101010111011111001000110011111001111100000000010000100101112111222211211221122121221212212121112212111211221111212112112221212222211111111111111111111111", "positions_angstrom": [[6.223, 4.49, 6.662], [5.245, 4.265, 9.328], [8.61, 2.622, 11.022], [5.293, 3.087, 10.439], [10.021, 5.916, 12.734], [3.572, 4.777, 12.633], [9.64, 3.476, 10.164], [2.203, 6.636, 14.602], [3.422, 5.989, 13.727], [4.187, 0.811, 6.012], [7.568, 8.087, 6.114], [6.368, 3.982, 8.19], [7.666, 4.291, 5.914], [5.776, 8.999, 11.931], [9.73, 7.758, 7.595], [5.996, 3.07, 11.927], [4.166, 2.169, 8.206], [7.043, 8.369, 14.861], [9.373, 4.705, 7.849], [9.478, 2.093, 12.269], [6.389, 1.718, 12.619], [3.351, 10.396, 11.612], [4.89, 8.663, 6.467], [0.785, 7.43, 11.046], [0.11, 7.438, 12.516], [5.783, 5.612, 10.003], [7.781, 7.015, 10.761], [4.136, 0.801, 10.508], [3.679, 10.112, 8.305], [10.27, 10.38, 7.322], [7.382, 0.003, 9.562], [9.988, 9.17, 8.336], [6.169, 7.696, 6.923], [6.127, 0.39, 8.487], [6.405, 7.083, 9.976], [2.628, 5.435, 9.648], [9.416, 6.224, 5.565], [9.2, 7.764, 6.06], [8.058, 1.393, 10.102], [6.544, 8.382, 13.262], [7.604, 9.832, 15.116], [2.724, 9.135, 10.863], [1.785, 8.163, 10.023], [8.571, 9.499, 9.013], [10.389, 3.931, 8.862], [5.303, 7.834, 10.956], [6.844, 9.869, 11.008], [7.508, 3.739, 11.534], [1.149, 4.815, 9.415], [9.466, 8.541, 12.622], [9.216, 4.729, 6.219], [3.746, 9.859, 6.685], [6.428, 7.874, 8.546], [5.076, 3.48, 6.057], [2.205, 9.547, 6.145], [0.645, 10.102, 5.989], [0.906, 2.618, 6.32], [0.977, 9.071, 8.956], [0.717, 1.18, 5.517], [3.756, 4.65, 8.773], [3.995, 2.358, 6.586], [5.842, 6.102, 6.624], [2.51, 2.918, 6.194], [4.596, 0.791, 8.968], [5.175, 4.298, 12.704], [0.59, 2.769, 7.94], [10.373, 3.712, 5.643], [2.594, 7.005, 9.228], [10.183, 8.895, 5.294], [4.557, 9.818, 12.55], [7.593, 10.395, 17.691], [3.16, 5.374, 11.178], [9.356, 4.889, 22.621], [1.288, 7.629, 13.665], [5.49, 2.629, 20.453], [4.003, 2.57, 16.371], [0.607, 0.754, 22.914], [5.856, 8.662, 24.011], [2.352, 3.415, 24.013], [5.856, 10.136, 22.622], [10.301, 10.433, 14.637], [0.431, 10.24, 18.936], [5.856, 2.163, 22.428], [0.792, 0.8, 20.65], [10.149, 9.111, 17.086], [4.104, 2.119, 24.386], [0.606, 2.124, 24.386], [3.722, 3.655, 20.563], [5.953, 6.99, 20.268], [9.356, 3.417, 24.013], [2.357, 10.139, 22.627], [9.57, 6.955, 20.31], [5.853, 3.414, 24.013], [2.182, 9.609, 18.27], [0.606, 7.372, 24.387], [9.359, 8.666, 24.015], [9.101, 10.66, 16.441], [2.356, 2.166, 22.428], [1.267, 2.308, 15.068], [4.106, 0.752, 22.913], [4.104, 6.0, 22.906], [1.65, 0.517, 14.445], [5.859, 7.412, 22.424], [4.149, 6.281, 20.747], [7.602, 2.119, 24.384], [3.664, 0.768, 17.338], [7.474, 6.936, 17.627], [2.307, 2.156, 20.324], [7.607, 7.369, 24.38], [0.605, 6.005, 22.91], [6.325, 10.467, 19.068], [0.602, 4.566, 24.44], [6.391, 4.032, 19.253], [1.238, 3.741, 19.512], [2.812, 7.514, 15.8], [4.104, 4.56, 24.434], [2.523, 5.353, 19.896], [9.954, 8.738, 19.739], [9.362, 2.168, 22.43], [2.357, 8.664, 24.013], [9.566, 5.71, 18.708], [2.17, 6.77, 18.509], [0.742, 6.073, 20.824], [2.227, 1.632, 18.354], [7.604, 4.561, 24.436], [7.682, 6.158, 20.764], [9.358, 10.138, 22.626], [6.487, 8.791, 20.075], [9.936, 1.252, 17.97], [5.855, 4.886, 22.621], [3.255, 8.111, 17.599], [7.161, 1.34, 20.365], [4.107, 7.367, 24.38], [2.355, 7.416, 22.426], [9.367, 7.418, 22.427], [4.732, 9.684, 17.962], [7.605, 6.001, 22.909], [5.246, 1.795, 18.48], [2.353, 4.888, 22.624], [7.606, 0.75, 22.913], [4.108, 9.809, 24.438], [7.605, 9.81, 24.439], [0.608, 9.814, 24.443], [5.257, 3.701, 17.452], [9.788, 6.829, 16.684], [7.71, 6.007, 12.771], [5.764, 5.461, 16.392], [8.48, 3.368, 15.78], [1.776, 3.616, 16.972], [2.948, 10.377, 15.728], [8.754, 1.946, 15.276], [8.479, 0.13, 13.042], [1.211, 5.496, 15.253], [8.341, 4.292, 14.586], [8.836, 3.473, 18.996], [8.129, 7.192, 14.922], [5.089, 7.069, 18.177], [3.604, 4.566, 18.136], [6.108, 6.799, 17.014], [2.528, 3.627, 12.944], [0.369, 3.762, 13.435], [7.33, 3.3, 16.81], [5.839, 7.911, 15.911], [9.675, 3.893, 16.65], [2.265, 0.602, 12.548], [4.104, 1.064, 20.726]]}, "run_times": ["melt and quench of 2 cells with the learned potential PET-MAD, 64 runs (166 atoms): 2,518 to 6,995 s each on 4 vCPUs (AMD EPYC, Intel Xeon).", "r²SCAN relaxation, 128 runs (166 atoms): 120 to 967 s each on 16 vCPUs (AMD EPYC, Intel Xeon).", "HSE06 single point, 4 runs (166 atoms): 465 to 1,938 s each on 16 vCPUs (AMD EPYC, Intel Xeon)."]}